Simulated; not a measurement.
{"formula": "BiGaAlSe4", "space_group": "P4/nnc", "property": "refractive index and optical absorption", "method": {"name": "r²SCAN with spin–orbit coupling, by independent particles, with the shift that would give HSE06's gap without the coupling, and without excitons, local fields or phonons", "program": "dft", "known_error": "In our tests it missed 15 measured gaps of compounds of Tl, Pb or Bi by 0.4 eV on average, mostly too low, and eight refractive indices were 4% too high."}, "notes": ["Each transition is smeared by 0.1 eV, which limits how well an onset is placed.", "The remaining notes are on the crystal's structure and ground state.", "Without spin–orbit coupling, the gap in r²SCAN+rVV10 of a compound of Pb, Bi or Po can be far wider than the real one, as it is in PbTe and Bi₂Te₃.", "With spin–orbit coupling a gap in r²SCAN+rVV10 is usually too narrow, so it needn't be nearer the real one than the gap without."], "caution": "The crystal's structure or ground state is in some doubt; see the notes after the results.", "structure": {"origin_choice": 2, "cell": {"a": 7.779, "c": 12.482}, "sites": [["Bi", "4e", 0.25, 0.25, 0.1234], ["Ga", "4c", 0.25, 0.75, 0.75], ["Al", "4d", 0.25, 0.75, 0], ["Se", "16k", 0.0768, 0.5889, 0.1245]], "relaxed_in": "r²SCAN+rVV10", "starting_structure": "a calculated one from the Open Quantum Materials Database"}, "values": {"refractive_index_at_long_wavelengths": 2.84, "electronic_permittivity": 8.07, "refractive_index_at_589_nm": 3.41, "refractive_index_at_589_nm_by_polarisation": {"across c": 3.5, "along c": 3.24}, "birefringence_at_long_wavelengths": 0.15, "birefringence_at_589_nm": 0.261, "abbe_number": null, "onset_of_direct_absorption_at_1_per_μm_eV": 2.29, "onset_above_band_gap_eV": 0.19, "onset_of_direct_absorption_at_10_per_μm_eV": 2.34, "direct_absorption_at_589_nm_per_μm": 0, "efficiency_of_an_ideal_solar_cell_0.5_μm_thick_by_direct_absorption_percent": 15.0}, "ground_state": {"method": "r²SCAN+rVV10", "program": "dft", "energy_above_hull_meV_per_atom": 2, "magnetic_order": "none"}, "notes_on_the_results": {"notes": ["Every transition is moved up by 0.41 eV, which without the coupling would make the least direct gap 2.92 eV, as in HSE06. The coupling narrows r²SCAN's least direct gap by 0.63 eV, to 1.88 eV, which the shift makes 2.29 eV. It narrows r²SCAN's band gap by 0.80 eV, and the same change turns the 2.90 eV in HSE06 into 2.10 eV.", "Up to 9 eV, the mean ε₂, smoothed by 0.1 eV, has peaks of 6.1 at 2.5 eV and 11 at 4.6 eV.", "The mean index rises by 0.0292 from 656 to 486 nm, for an Abbe number of 82.9, which doesn't count, since the crystal absorbs at or near those wavelengths.", "Sunlight (AM1.5G) offers 12.5 mA/cm² above the band gap of 2.10 eV, of which a film 500 nm thick on a mirror, with no reflection at its front, absorbs 9.1 by direct transitions. With only the radiative loss of a perfect absorber with that gap, a film's efficiency would be 15.0%.", "Without the coupling, by the same functional and shift, absorption would reach 1 per μm at 2.97 eV, which is 0.07 eV above its band gap of 2.90 eV; the index at 589 nm would be 3.07; the Abbe number would be 7.1; a film's efficiency would be 5.0%.", "The remaining notes are on the crystal's structure and ground state.", "The ground state's band edges weren't searched for again with spin–orbit coupling, so its gap with that may be too wide."]}, "run_times": {"this_property": ["r²SCAN single point (28 atoms, 18 k-points): 16 s on 4 vCPUs (AMD EPYC).", "r²SCAN single point (28 atoms, 75 k-points): 16 s on 16 vCPUs (AMD EPYC).", "r²SCAN single point with band energies, 2 runs (28 atoms, 18 k-points): 15 s (bands at 13 k-points) and 22 s (bands at 24 k-points) on 16 vCPUs (AMD EPYC).", "HSE06 single point with band energies (28 atoms, 18 k-points, bands at 7 k-points): 41 s on 32 vCPUs (AMD EPYC).", "r²SCAN+SOC single point with band energies (28 atoms, 18 k-points, with a search for the band edges over many further k-points): 39 s on 16 vCPUs (AMD EPYC).", "r²SCAN+SOC single point with independent-particle optics (28 atoms, 32 k-points, 864-point k-mesh for the optics, 650 bands): 21 min on 16 vCPUs (AMD EPYC).", "r²SCAN single point with independent-particle optics (28 atoms, 32 k-points, 864-point k-mesh for the optics, 325 bands): 3.2 min on 16 vCPUs (AMD EPYC).", "r²SCAN single point with independent-particle optics (28 atoms, 36 k-points, 18-point k-mesh for the optics, 325 bands, k·p interpolation between the k-points): 2.7 min on 4 vCPUs (AMD EPYC).", "Together these used 7.6 vCPU-hours."]}}